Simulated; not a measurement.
{"formula": "KBi2Cl8", "space_group": "Cmmm", "property": "orbital make-up of the electronic states", "method": {"name": "r²SCAN+rVV10, with Löwdin's projections of the states", "program": "our DFT code", "known_error": "In our tests on 61 crystals, our DFT code and VASP agreed within 0.05 eV on a centre and 1 point on a share nine times in ten, but another choice of orbitals often changes a share by 10 to 60% of itself, and typically moves a centre by 0.1 eV, or by 0.3 for an early metal's d and 0.7 for a metal's p."}, "notes": ["Our DFT code projects the states on free atoms' orbitals, made orthogonal by Löwdin's method, and our own script averages over energy, so counts and shares are approximate.", "A shell's centre is the mean energy of the middle 80% of its filled states, over all its element's atoms, and its marks are the means around their 10% and 90% points. Its count includes its share of the bonds, so a formally empty shell has one too.", "Energies are from the Fermi level, and states are counted down to −17 eV. A shell may have gaps between its marks, so its centre is a mean and needn't be a level. Weight in a distant band can pull a mark far out, and the centre too.", "Densities of states are of both spins, and are converged to about 5%, except beside narrow peaks and in dips. Those at the Fermi level are averaged over about 0.1 eV, so beside a steep edge they take in its tail.", "The empty d shell of K isn't projected on, though those of Ca, Sr and Ba are. So the other atoms' figures take in part of that weight, and can read up to about a fifth higher than they would beside one of those three.", "The rest of the states lies in shells that aren't named, such as most elements' outer s, or in no orbital, as between the atoms. Most metals' empty p shells aren't projected on, so their neighbours' counts and shares take in part of that weight.", "These states are calculated without spin–orbit coupling, which would split Bi 6p."], "caution": "The crystal's structure or ground state is in some doubt; see the notes after the results.", "values": {"filled_shells": {"K 3p": {"electrons_per_atom": 6.0, "centre_eV": -12.92, "lower_mark_eV": -13.0, "upper_mark_eV": -12.9}, "Bi 6s": {"electrons_per_atom": 2.0, "centre_eV": -9.91, "lower_mark_eV": -13.6, "upper_mark_eV": -3.1}, "Bi 6p": {"electrons_per_atom": 1.8, "centre_eV": null, "lower_mark_eV": null, "upper_mark_eV": -3.0}, "Cl 3p": {"electrons_per_atom": 5.4, "centre_eV": -2.67, "lower_mark_eV": -4.7, "upper_mark_eV": -1.5}}, "states_at_the_fermi_level_per_eV_per_atom": 0.041, "mean_states_per_eV_per_atom_in_ranges_from_the_fermi_level": {"−1.5 to 0 eV": 0.26, "−0.3 to 0 eV": 0.04, "0 to 0.3 eV": 0.043, "0 to 1.5 eV": 0.061}, "shares_at_the_fermi_level_percent": {"Cl 3p": 95, "Bi 6p": 1, "the rest": 3}, "states_at_the_fermi_level_per_eV_per_atom_of_its_element": {"Bi 6s": 0.0, "Bi 6p": 0.003, "Cl 3p": 0.053}}, "structure": {"cell": {"a": 8.571, "b": 13.368, "c": 5.288}, "sites": [["K", "2a", 0, 0, 0], ["Bi", "4j", 0, 0.2962, 0.5], ["Cl", "4i", 0, 0.2484, 0], ["Cl", "4l", 0, 0.5, 0.2445], ["Cl", "8q", 0.1888, 0.1313, 0.5]], "relaxed_in": "r²SCAN+rVV10", "starting_structure": "a calculated one from the Alexandria database"}, "ground_state": {"method": "r²SCAN+rVV10", "program": "our DFT code", "energy_above_hull_meV_per_atom": 51, "magnetic_order": "none"}, "notes_on_the_results": {"notes": ["Part of Bi 6p lies far down, among the s bands, which pull its lower mark down to −15.3 eV, and can pull its centre too, which comes out at −5.80 eV, so neither is given as a value.", "Within 1.5 eV of the Fermi level the density of states, per eV and atom and averaged over about 0.1 eV, is highest (1.14) at the lower end of that range. Within 1.5 eV of the Fermi level it is lowest (0.004) at the upper end of that range.", "The remaining notes are on the crystal's structure and ground state.", "The ground state's Fermi level lies about 1.3 eV below a gap of about 0.6 eV, with 1 hole between them for every 11 atoms.", "By the formula's charges, its Bi has a partly filled s shell, so in the real crystal those ions may split into two valences and open a gap. In our tests BaBiO₃, SrBiO₃ and BiO₂ were metals with one Bi site, but had gaps in lower forms with two."]}, "run_times": {"this_property": ["Our DFT code, r²SCAN+rVV10 single point with density of states (11 atoms, 175 k-points, 1,053-point k-mesh for the density of states): 14 s on 16 vCPUs (AMD EPYC)."]}}